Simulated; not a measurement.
{"formula": "Li2TaNbO6", "space_group": "R3", "property": "point defect", "of": {"defect": "N on O's site", "site": ["O", "9b", 0.0466, 0.7029, 0.2817]}, "method": {"name": "DD-RSH-CAM supercell at one k-point, with the atoms relaxed from where r²SCAN left them after a search in PBEsol, and corrected for its size, with r²SCAN's changes of energy in a larger supercell of 190 atoms", "program": "VASP 6.6.1, with our DFT code for the band gap and the permittivities, and pydefect 0.10.1 for the correction", "known_error": "Four deep acceptors' levels were 0.4 to 1.2 eV deeper than measured; those tests had no larger supercell and no relaxation in the hybrid."}, "notes": ["The remaining notes are on the crystal's structure and ground state.", "In a wide-gap oxide of Ti, V, Nb, Ta, Mo or W, the gap in r²SCAN is typically 0 to 15% below the measured edge of absorption, by our tests."], "caution": "Some of these results are doubtful; see the notes after them.", "structure": {"cell": {"a": 5.136, "c": 13.84}, "sites": [["Li", "3a", 0, 0, 0], ["Li", "3a", 0, 0, 0.4965], ["Ta", "3a", 0, 0, 0.7152], ["Nb", "3a", 0, 0, 0.2159], ["O", "9b", 0.0456, 0.3437, 0.7814], ["O", "9b", 0.0466, 0.7029, 0.2817]], "relaxed_in": "r²SCAN", "starting_structure": "an ordered model of a disordered alloy, made by putting other elements into a structure from the Materials Project or the Crystallography Open Database and relaxing it with the learned potential PET-OMat"}, "values": {"host_band_gap_eV": 6.31, "stable_charges": null, "transition_levels": [{"charges": "+3/+2", "above_valence_band_eV": 2.84, "below_conduction_band_eV": 3.47}, {"charges": "+2/-1", "above_valence_band_eV": null, "below_conduction_band_eV": null}]}, "ground_state": {"method": "r²SCAN", "program": "our DFT code", "energy_above_hull_meV_per_atom": 2, "magnetic_order": "none"}, "notes_on_the_results": {"notes": ["Charges from +3 to −1 were calculated, in a supercell of 80 atoms whose images lie 10.3 Å apart. There, at one mean-value k-point, away from Γ, VASP relaxed 88 defect structures with PBEsol, and then, with r²SCAN, the best at each charge that the defect held. A relaxation stops, often at its first step in the second functional, once it is predicted to gain under 4 meV more in the first or 8 meV in the second, and that gain is counted. One that runs out of steps may have up to 50 meV left. The size correction (after Kumagai and Oba) uses a static permittivity of 29 to 41 by axis. Each of two sites of O had its own search through the charges. The numbers here are for the site O2, on which the defect costs least in r²SCAN, to within 0.05 eV, at a charge of +2.", "VASP then relaxed the perfect cell and five of the defect's structures in DD-RSH-CAM, on the same lattice. The perfect cell's atoms moved by up to 0.04 Å, which gained 0.38 eV, and the defect's structures were given the same moves beforehand. The valence-band top is the perfect cell's highest level, moved by r²SCAN's step from its k-point to the true top. The gap of 6.31 eV is DD-RSH-CAM's by our DFT code on r²SCAN's structure, plus the 0.11 eV by which relaxing widened it at the cell's k-point. These values leave out spin–orbit coupling, which narrows the ground state's gap by 0.07 eV. DD-RSH-CAM's share of exact exchange falls from 100% at short range to 21% at long range, which is the inverse of the crystal's electronic permittivity, and is half way between at 0.3 Å. Where a band edge is made of d levels whose shell isn't full, DD-RSH-CAM's gap can be far too wide: by 1 to 3 eV in the monoxides from MnO to NiO (Liu et al., 2020, J. Phys.: Condens. Matter 32, 015502). In our tests it is 0.7 eV too wide in TiO₂, whose shell is empty, and in LiCoO₂, whose cobalt has no moment, it is 6.5 eV where HSE06 gives 4.2.", "The study in r²SCAN has these doubts. The closed shell at a charge of +1 came out unstable beside a stable open one, from whose structure it wasn't started. So a lower form or spin of it may have been missed, and its energy and levels aren't settled. The hybrid started only from its structures, so a level beside a charge of +1 isn't settled here either.", "With r²SCAN, VASP also relaxed the states that are stable or nearly so in a larger supercell, of 190 atoms whose images lie 13.7 Å apart, and corrected them likewise. That changed their energies by +0.05 eV at +3, +0.02 eV at +2, 0.00 eV at +1, 0.00 eV at 0 and 0.00 eV at −1. DD-RSH-CAM wasn't run in that cell, and its energies at those charges are given the same changes.", "As the Fermi level rises through the gap, the defect's charge seems to go from +3 to +2, then −1. (+3/+2) lies 2.84 eV above the valence-band top and 3.47 eV below the conduction-band bottom. (+2/−1) isn't settled, and came out 2.96 eV above the valence-band top and 3.35 eV below the conduction-band bottom. It takes more than one electron at once (negative U), and there the charge +1 lies 0.55 eV higher and 0 lies 0.19 eV higher.", "Counting from the valence-band top, the study from r²SCAN's energies, in HSE06's gap of 5.1 eV, has (+3/+2) at 1.88 eV; (+2/−1) at 2.13 eV. That puts (+3/+2) 3.22 eV and (+2/−1) 2.97 eV below HSE06's conduction-band bottom. Not all of that study's levels are settled.", "At a charge of −1, it has 1 Nb at 1.83 Å, 1 Ta at 2.00 Å and 1 Li at 2.07 Å, where O had 1 Nb at 1.87 Å, 1 Li at 2.08 Å and 1 Ta at 2.09 Å. At a charge of +2, with one unpaired electron and 84% of the atoms' spin on one N and one O, it has 1 O at 1.35 Å and 1 Li at 2.27 Å, where O had 1 Nb at 1.87 Å, 1 Li at 2.08 Å and 1 Ta at 2.09 Å (of which 1 Ta is now 2.50 Å away and 1 Nb is now 2.22 Å away), and lies 0.7 Å off the site, and one O atom has moved 1.0 Å towards the defect's site. At a charge of +3, it has 2 O at 1.44 Å and 1 Li at 2.14 Å, where O had 1 Nb at 1.87 Å, 1 Li at 2.08 Å and 1 Ta at 2.09 Å (of which 1 Ta is now 3.63 Å away and 1 Nb is now 2.20 Å away), and lies 1.5 Å off the site, and one O atom has moved 0.7 Å towards the defect's site.", "The defect's own relaxation in DD-RSH-CAM gained 0.07 eV at +3, 0.08 eV at +2, 0.05 eV at +1, 0.02 eV at 0 and 0.01 eV at −1.", "The following capture's numbers are only for information, and aren't settled, since one of its two states isn't counted as stable. At a charge of 0 the defect can capture an electron from the conduction-band bottom, which frees 3.54 eV. The atoms then move, by 2.3 amu^½ Å in mass-weighted distance, and give 1.43 eV to phonons, so the emission peaks at 2.11 eV. Of that relaxation, 0.41 eV is the correction for the cell's size, mostly for the ions' polarisation beyond it. The motion and its forces are only those within the cell. By the forces that set off that motion, the phonons' mean energy is 66 meV, and so the Huang–Rhys factor is 22. That makes the band 0.73 eV wide at half its height in the cold, and 0.78 eV at 300 K. The two states' parabolas cross 0.78 eV up, which is the classical barrier to capture without light. Any error in DD-RSH-CAM's gap passes into these energies. This capture is at the level (0/−1), 2.77 eV above the valence-band top and 3.54 eV below the conduction-band bottom. That isn't among the levels above, since the state at a charge of 0 misses being stable by 0.19 eV where it comes nearest. In that state, with one unpaired electron and 73% of the atoms' spin on one N, it has 1 Nb at 1.99 Å, 2 Li at 2.09 to 2.36 Å and 1 Ta at 2.12 Å, where O had 1 Nb at 1.87 Å, 2 Li at 2.08 to 2.29 Å and 1 Ta at 2.09 Å.", "The levels on the other site are only for information, and are from r²SCAN's energies in the first supercell, counted from HSE06's valence-band top. On O1 it costs 0.13 eV more in mid-gap, and has (+3/+2) at 1.85 eV; (+2/−1) at 2.18 eV.", "No charge more positive than +3 was calculated, though it may reach one, so a level may be missing. Only the nearest neighbours are listed, so longer bonds may be left out. An element's sites are numbered in the order in which the structure lists them."]}, "run_times": {"this_property": ["Our DFT code, r²SCAN DFPT permittivity and Born charges with their ground state (10 atoms, 98 k-points, further k-points of its own for the field's response): 8 s on 16 vCPUs (AMD EPYC).", "Our DFT code, RPA@r²SCAN dielectric matrix at one q-point with its ground state (10 atoms, 4 k-points, 946 empty bands, 150 eV screening cutoff): 7 s on 16 vCPUs (AMD EPYC).", "Our DFT code, DD-RSH-CAM single point (10 atoms, 4×4×4 k-mesh): 23 s on 16 vCPUs (AMD EPYC).", "Our DFT code, DD-RSH-CAM's screened stand-in single point with band energies (10 atoms, 4×4×4 k-mesh, bands at 6 k-points): 65 s on 16 vCPUs (AMD EPYC).", "Our DFT code, r²SCAN single point (10 atoms, 98 k-points): 5 s on 4 vCPUs (AMD EPYC).", "Our DFT code, HSE06 single point with band energies (10 atoms, 4×4×4 k-mesh, bands at 6 k-points): 18 s on 16 vCPUs (AMD EPYC).", "Our DFT code, r²SCAN single point with band energies (10 atoms, 6×6×6 k-mesh, bands at 4 k-points): 12 s on 4 vCPUs (Intel Xeon Platinum 8488C).", "Our DFT code, r²SCAN DFPT Γ-point phonons, permittivity and Born charges with their ground state (10 atoms, 98 k-points, further k-points of its own for the field's response): 14 s on 16 vCPUs (AMD EPYC).", "pydefect, finite-size charge corrections, 98 runs: 1 to 4 s each on 4 vCPUs, summing to 3.7 min.", "Its runs, timed or not, include those on the perfect crystal, and the semilocal search for the defect's structures."]}}